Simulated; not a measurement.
{"formula": "CdIn2GeAs4", "space_group": "I-42m", "property": "point defect", "of": {"defect": "C on As's site"}, "method": {"name": "DD-RSH-CAM supercell at one k-point, with the atoms held where r²SCAN+rVV10 left them after a search in PBEsol, and corrected for its size", "program": "VASP 6.6.1, with our DFT code for the band gap and the permittivities, and pydefect 0.10.1 for the correction", "known_error": "Four deep acceptors' levels were 0.4 to 1.2 eV deeper than measured."}, "notes": ["Those differ slightly, which adds to the error of any difference between the runs, and can by itself fail a check.", "Charges from +1 to −1 were calculated, in a supercell of 48 atoms whose images lie 11.2 Å apart. There, at one mean-value k-point, away from Γ, VASP relaxed eight defect structures with PBEsol, and then, with r²SCAN+rVV10, the best at each charge that the defect held. A relaxation stops, often at its first step in the second functional, once it is predicted to gain under 4 meV more in the first or 8 meV in the second, and that gain is counted. One that runs out of steps may have up to 50 meV left. The size correction (after Kumagai and Oba) uses a static permittivity of 15.4 to 15.5 by axis, from our DFT code's perturbation theory with r²SCAN. That functional gives this crystal a direct gap of only 0.16 eV, so the permittivity is a rough one, from a coarse k-mesh that avoids the points of high symmetry.", "Only the nearest neighbours are listed, so longer bonds may be left out.", "A shallow level's depth isn't the hybrid's own, since the model takes its mass and permittivity from the study in r²SCAN."], "caution": "Some of these results are doubtful; see the notes after them.", "values": {"host_band_gap_eV": 0.54, "stable_charges": [0, -1], "transition_levels": [{"charges": "0/-1", "above_valence_band_eV": 0.02, "below_conduction_band_eV": 0.52, "kind": "shallow acceptor"}]}, "structure": {"cell": {"a": 6.024, "c": 11.69}, "sites": [["Cd", "2a", 0, 0, 0], ["In", "4d", 0, 0.5, 0.25], ["Ge", "2b", 0, 0, 0.5], ["As", "8i", 0.235, 0.235, 0.3811]], "relaxed_in": "r²SCAN+rVV10", "starting_structure": "a calculated one from the Alexandria database"}, "ground_state": {"method": "r²SCAN+rVV10", "program": "our DFT code", "energy_above_hull_meV_per_atom": 6, "magnetic_order": "none"}, "notes_on_the_results": {"notes": ["VASP then ran DD-RSH-CAM on two of the defect's structures and on the perfect cell, with the atoms held. Those are the states that were stable in r²SCAN or might become so, and the hybrid hasn't tested any other charge. The valence-band top is the perfect cell's highest level, moved by r²SCAN's step from its k-point to the true top, and the gap of 0.5 eV is DD-RSH-CAM's by our DFT code. DD-RSH-CAM's share of exact exchange falls from 100% at short range to 7% at long range, which is the inverse of the crystal's electronic permittivity, and is half way between at 0.4 Å.", "As the Fermi level rises through the gap, the defect's charge goes from 0 to −1. (0/−1) is shallow: no deeper state of its hole was found, and a hydrogen-like model with a calculated band mass of 0.37 free-electron masses binds it by roughly 0.021 eV. No positive state was found to be stable in the gap.", "Counting from the valence-band top, the study from r²SCAN+rVV10's energies, in HSE06's gap of 0.5 eV, has (0/−1) shallow, about 0.021 eV from the valence-band top by a hydrogen-like model.", "At a charge of −1, it has 1 Ge at 1.96 Å, 2 In at 2.24 Å and 1 Cd at 2.28 Å, where As had 1 Ge at 2.44 Å, 2 In at 2.63 Å and 1 Cd at 2.65 Å.", "In DD-RSH-CAM some of the charge is in a band at a charge of 0, so that state is left out.", "These further numbers aren't settled. A state at a charge of 0 isn't counted, since some of the charge is in a band. If it is counted, then by DD-RSH-CAM's own states, at 0 and −1, (0/−1) lies 0.01 eV above the valence-band top. The energy of so spread a hole depends on the cell. At its one k-point, the perfect crystal's highest filled level lies 0.28 eV below the valence-band top, and the hole gains up to 0.13 eV by exchange with itself.", "The remaining notes are on the crystal's structure and ground state.", "In r²SCAN+rVV10, a gap as narrow as this crystal's is often half the real one, or less."]}, "run_times": {"this_property": ["Our DFT code, r²SCAN DFPT permittivity and Born charges with their ground state (8 atoms, 200 k-points, 9×9×9 k-mesh for the density and further k-points of its own for the field's response): 52 s on 16 vCPUs (AMD EPYC).", "Our DFT code, RPA@r²SCAN dielectric matrix at one q-point with its ground state (8 atoms, 4 k-points, 885 empty bands, 150 eV screening cutoff): 27 s on 16 vCPUs (AMD EPYC).", "Our DFT code, DD-RSH-CAM single point (8 atoms, 75 k-points): 48 s on 16 vCPUs (AMD EPYC).", "Our DFT code, DD-RSH-CAM's screened stand-in single point with band energies (8 atoms, 75 k-points, bands at 3 k-points): 97 s on 16 vCPUs (AMD EPYC).", "Our DFT code, r²SCAN single point, 2 runs (8 atoms): 11 s (75 k-points) and 14 s (200 k-points) on 4 vCPUs (AMD EPYC).", "Our DFT code, r²SCAN single point with band energies, 5 runs (8 atoms, 5×5×5 k-mesh): from 8 s (bands at 4 k-points) to 22 s (bands at 70 k-points) on 4 vCPUs (AMD EPYC), summing to 64 s.", "Our DFT code, HSE06 single point (8 atoms, 75 k-points): 41 s on 16 vCPUs (AMD EPYC).", "Our DFT code, HSE06 single point with band energies (8 atoms, 75 k-points, bands at 3 k-points): 69 s on 16 vCPUs (AMD EPYC).", "Our DFT code, r²SCAN DFPT permittivity and Born charges with their ground state (8 atoms, 75 k-points): 11 min on 4 vCPUs (AMD EPYC).", "Our DFT code, r²SCAN DFPT Γ-point phonons with their ground state (8 atoms, 75 k-points): 10 min on 16 vCPUs (AMD EPYC).", "pydefect, finite-size charge corrections, 8 runs: 2 s each on 4 vCPUs, summing to 16 s.", "Its runs, timed or not, include those on the perfect crystal, and the semilocal search for the defect's structures."]}}